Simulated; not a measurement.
{"title": "A matched pair for the selective deposition of HfO₂: HfCl₄, with AcOH as the inhibitor, on W(110) and on Si₃N₄", "precursor": "HfCl₄ [hafnium tetrachloride]", "inhibitor": "AcOH [acetic acid]", "co-reactant": "H₂O [water]", "series": ["Selective deposition: each precursor, after AcOH [acetic acid], on two surfaces. The first is bare W(110), and the second is amorphous Si₃N₄ with 4.3 NH₂ and 4.3 NH per nm²", "Selective deposition: HfCl₄ [hafnium tetrachloride], after each inhibitor, on two surfaces. The first is bare W(110), and the second is amorphous Si₃N₄ with 4.3 NH₂ and 4.3 NH per nm²"], "method": "Plane-wave PAW DFT, on periodic slabs. Learned potentials quenched any glass and proposed the poses and paths, and r²SCAN+rVV10 refined the lowest, so it gives the structures, bond lengths and charges. The other functionals' energies are single points on those structures, with hybrids only where the slab has a gap. A lower pose or path may exist, and only a few sorts of first reaction were searched. On a layer those were up to three sorts at what is left of the surface, and one attack on the inhibitor.", "known_errors": "Such calculations failed our test of whether they predict a measured selectivity. A kinetic rule, which we fixed beforehand, turned their energies into a call of growth on one surface, on the other, or with no selectivity. It was right for 22 of 50 published cases (44%), where always saying “no selectivity” is right for 25. Of the 25 selective cases it got 6 and had 3 backwards, and it called 9 of the other 25 selective. Where all the functionals agreed it was right for 19 of 38. On 24 further cases it got 11, as does that same guess. This tests the slabs, the energies and that rule together, and says nothing of any one energy's accuracy. The simpler comparisons of rates that are given here weren't tested themselves, and neither they nor the methods' agreement should be read as a forecast of whether or where a film grows. Each surface is one small, ideal patch, which is taken to stay as it is. A rate is that of the most reactive site that was found, however scarce, so a face with few such sites can seem as reactive as one with many. Steps, grain boundaries, dirt, later reactions, the precursor's decomposition in the gas and the growth of nuclei are left out, so a ratio of first steps' rates isn't a film's selectivity. This method's transition states missed our check against measurements: r²SCAN+rVV10 put 18 of 19, mostly of small molecules on silicon and metals, lower against the gas than experiments do, and was off by 0.38 eV on average (76% of their mean size, or 3.7 decades in a rate at 250 °C), and rev-vdW-DF2 by 0.30 eV (59%). A second check judged r²SCAN+rVV10's mean errors by pass marks that we fixed beforehand. Its measurements are mostly of small molecules, and its desorptions mostly of weakly bound ones, near 200 K. The 55 free-energy barriers to desorption from metals were 22% off, mostly too high, which passes, but is no better than guessing one value for all (rev-vdW-DF2 was 30% off, mostly too low, and misses). Without Au and Ag r²SCAN+rVV10's error is 32%, which would miss. The 31 on bare oxides and graphite were 18% off, which passes (rev-vdW-DF2 was 29% off, and misses). The 20 prefactors of desorption were 1.5 decades off, mostly too high, which only just passes, but is no better than guessing one value for all. The 16 free-energy barriers to a first reaction on metals were 26% off, mostly too low, which misses (rev-vdW-DF2 was 26% off, mostly too low, and misses). The 14 free-energy barriers to a layer's decomposition on metals were 51% off, mostly too high, which misses, and is no better than guessing one value for all (rev-vdW-DF2 was 50% off, and misses). The worst was four times too high, in a perfect layer that left its fragments no free site, and 3 more layers gave no value. The 10 chances that a precursor reacts at a collision were 4.2 decades off, too high in 8, which misses, and is no better than guessing one value for all (rev-vdW-DF2 was 4.0 decades off, too high in 8, and misses). About half of those references are our estimates from the dose that saturates a face, whereas the calculation is for its best site. The 12 chances that H₂ or CH₄ reacts at a collision with a metal were 1.6 decades off, too high in 12, which passes (rev-vdW-DF2 was 1.0 decades off, too high in 10, and passes). The 43 full layers' densities were 27% off, which misses. On metals the outcome was right for 42 of 43 molecules that react on heating, and 18 of 27 that leave whole, which misses. Another 5 of its slowest cases hadn't ended. No rate was checked for a precursor of Mo, Ru or Hf, on a native oxide, or for any precursor on a layer. The Si₃N₄ slab isn't in its lowest form. The values here count from the slab as it was prepared, unless they say otherwise.", "definitions": "Energies are electronic ones, in eV, with no zero-point term. A binding energy, a top and a reaction energy count from the surface and the molecule apart, and are negative where they lie lower. A reaction's top is its highest saddle, or what stands in for one, and its products may lie higher still. Its barrier is that top above the whole molecule's bound state, as it's given. No barrier was searched between that state and the gas or a path's start, so the desorption barrier is taken as the binding's size. A reaction's values are those of the site where its path was followed, and its product may lie lower at another. A table of the fastest reaction's rates takes each method's own fastest at each temperature. But on a layer each reaction's way in from the gas was followed too, and gives the top where it's the harder step. A layer's loss counts from the intact layer, with any co-reactant apart. It's that of one of the better-held molecules, so a weaker one may go sooner, and the last ones later. A method that has no value for it is given r²SCAN+rVV10's in the fates. Those and the uptakes are a freshly dosed layer's, before any co-reactant. A star marks what is bound to the surface, and ·H a molecule or ligand that has taken up a hydrogen.", "rates": {"about": "Rates are by transition-state theory, from each named method's energies on r²SCAN+rVV10's structures, with a value for each temperature. The spread is the range of the methods' logarithms. rev-vdW-DF2 and optB88-vdW are close kin, so their agreement shows little. Gases are ideal, with their translation, rigid rotation, symmetry number and spin. Calculated vibrations are r²SCAN+rVV10's harmonic ones, of the whole molecule and of the surface's light atoms that it engages. A small imaginary one counts as real, and any under 50 cm⁻¹ is raised to that. Vibrations from the clean face are r²SCAN+rVV10's harmonic ones for the same sort of state without the inhibitor, so they leave out any entropy that crowding takes. Estimated vibrations come from a rule of ours, which turns a gas's rigid motions into soft vibrations and is fitted to calculated ones, so their prefactors are only typical ones. On 919 calculated states, most of them outside that fit, it misses the free energy's thermal part by 12% on average (about 13-fold in a rate at 280 °C), and by far more with bulky ligands, so it's shifted to match a like calculated state where there is one. Every site is taken to cover 0.2 nm², to match the calculated one, to ignore its neighbours and to trap each molecule that strikes it while it's empty. Desorption follows from that by detailed balance. “At once” marks a constant over kT/h, about 10¹³ s⁻¹, where this theory fails and no spread is given. A reaction's rate is how fast an unreacted site is converted for good, if that were its only reaction. A product can fall back until its by-product leaves, or until a further step uses it up, which is assumed to take a second. Only the time that a site spends unreacted is counted, so a rate can exceed that step's. A layer's group that leaves as a molecule counts as lost only once it's in the gas. An H atom that splits off an arriving molecule on a metal is assumed not to return. The rate includes the wait for a molecule, so it can't exceed the collisions, and methods that all reach that limit may still differ on the barrier. Tunnelling, other conformers and a weakly bound molecule's free gliding are left out, so the spread isn't the whole error. These are single steps on an ideal face, and not rates of growth.", "celsius": [150, 250, 350], "pressures_Pa": {"precursor": 10, "inhibitor": 100, "co-reactant": 100}}, "surfaces": {"W(110)": {"is": "bare W(110)", "work_function_eV": {"r²SCAN+rVV10": 4.99}}, "Si₃N₄": {"is": "amorphous Si₃N₄ with 4.3 NH₂ and 4.3 NH per nm²", "note": "This is one patch of 1.2 nm² of one glass, whose sites differ from each other and from other patches'. Its top has tetrahedra that share an edge, which may be unusually reactive.", "slab's_band_edges_from_the_vacuum_eV": {"r²SCAN+rVV10": {"highest_filled": -4.53, "lowest_empty": -0.76}, "HSE06-D3(BJ)": {"highest_filled": -5.15, "lowest_empty": -0.75}}}}, "precursor_on_the_clean_surfaces": {"W(110)": {"whole_molecule": {"held_by": "4 bonds between its Hf and the face's W and 3 bonds between its Cl and the face's W", "shortest_distances_Å": {"its Hf to the face's W": 2.76, "its Cl to the face's W": 2.51}, "its_most_stretched_bond": "Hf–Cl, by 10%", "bader_charge_of_the_bound_molecule_e": -0.65, "binding_energy_eV": {"r²SCAN+rVV10": -3.09, "rev-vdW-DF2": -2.74, "optB88-vdW": -2.7, "spread": "0.39 eV (13%)"}, "vibrations": "calculated", "desorption": {"log10_prefactor_per_second_at_250_C": 17.4, "log10_rate_constant_per_second": {"r²SCAN+rVV10": [-18.1, -11.3, -6.7], "rev-vdW-DF2": [-14.0, -8.0, -3.9], "optB88-vdW": [-13.5, -7.6, -3.6], "spread": [3.7, 3.1]}}}, "fastest_reaction_by_r²SCAN+rVV10_at_250_C": {"equation": "HfCl₄ → HfCl₃* + Cl*", "doubts": ["Some of these results are doubtful; see the notes after them."], "sort": "scission of its Hf–Cl bond", "lengths_at_its_top_Å": {"Hf–Cl, parting": 3.27}, "bader_charge_of_the_gas's_atoms_at_its_end_e": -1.16, "reaction_energy_eV": {"rev-vdW-DF2": -2.66, "optB88-vdW": -2.48}, "vibrations": "calculated", "log10_prefactor_per_second_at_250_C": 12.2, "notes_on_the_results": {"doubts": ["By r²SCAN+rVV10 at 250 °C its product mostly falls back, so its rate rests on the assumed further step, and would be higher if that is quicker, as when its parts move apart on the metal or one of them desorbs."]}}}, "Si₃N₄": {"cell": "1.16 nm², 105 atoms before the gas, 1×1 k-points and 510 eV", "whole_molecule": {"held_by": "2 bonds between its Hf and the face's N and 1 hydrogen bond between its Cl and the face's H", "shortest_distances_Å": {"its Hf to the face's N": 2.32, "its Cl to the face's H": 2.37}, "its_most_stretched_bond": "Hf–Cl, by 7%", "bader_charge_of_the_bound_molecule_e": -0.2, "binding_energy_eV": {"r²SCAN+rVV10": -2.08, "rev-vdW-DF2": -1.84, "optB88-vdW": -2.03, "HSE06-D3(BJ)": -2.35, "ωB97M-V": -2.29, "spread": "0.51 eV (25%)"}, "vibrations": "calculated", "desorption": {"log10_prefactor_per_second_at_250_C": 17.7, "log10_rate_constant_per_second": {"r²SCAN+rVV10": [-5.6, -1.1, 1.9], "rev-vdW-DF2": [-2.8, 1.1, 3.8], "optB88-vdW": [-5.0, -0.7, 2.3], "HSE06-D3(BJ)": [-8.9, -3.8, -0.3], "ωB97M-V": [-8.2, -3.2, 0.1], "spread": [6.1, 4.9, 4.1]}}}, "fastest_reaction_by_r²SCAN+rVV10_at_250_C": {"equation": "N–H* + HfCl₄ → N–HfCl₃* + HCl", "sort": "exchange of its Cl with the face's N–H", "lengths_at_its_top_Å": {"N–H, parting": 1.52, "Hf–Cl, parting": 4.18, "Hf–N, forming": 2.13}, "reaction_energy_with_the_by_product_in_the_gas_eV": {"r²SCAN+rVV10": -0.81, "rev-vdW-DF2": -0.64, "optB88-vdW": -0.76, "HSE06-D3(BJ)": -1.02}, "desorption_barrier_of_the_by_product_eV": {"r²SCAN+rVV10": 0.48, "rev-vdW-DF2": 0.44, "optB88-vdW": 0.48, "HSE06-D3(BJ)": 0.49, "ωB97M-V": 0.37, "spread": "0.12 eV (25%)"}, "vibrations": "calculated", "log10_prefactor_per_second_at_250_C": 12.0}}}, "inhibitor_on_the_clean_surfaces": {"W(110)": {"doubts": ["Some of these results are doubtful; see the notes after them."], "whole_molecule": {"held_by": "1 bond between its C and the face's W and 3 bonds between its O and the face's W", "shortest_distances_Å": {"its C to the face's W": 2.2, "its O to the face's W": 2.11}, "its_most_stretched_bond": "C–O, by 21%", "bader_charge_of_the_bound_molecule_e": -1.06, "binding_energy_eV": {"r²SCAN+rVV10": -2.12, "rev-vdW-DF2": -1.82, "optB88-vdW": -1.83, "spread": "0.30 eV (14%)"}, "vibrations": "calculated", "desorption": {"log10_prefactor_per_second_at_250_C": 18.9, "log10_rate_constant_per_second": {"r²SCAN+rVV10": [-5.9, -1.2, 2.0], "rev-vdW-DF2": [-2.4, 1.7, 4.5], "optB88-vdW": [-2.5, 1.6, 4.4], "spread": [3.5, 2.9, 2.5]}}}, "fastest_reaction_by_r²SCAN+rVV10_at_250_C": {"equation": "AcOH → OAc* + H*, by O–H scission", "sort": "scission of its O–H bond", "lengths_at_its_top_Å": {"O–H, parting": 1.28}, "bader_charge_of_the_gas's_atoms_at_its_end_e": -1.18, "vibrations": "calculated and estimated", "log10_prefactor_per_second_at_250_C": 15.1}, "other_reactions": [{"equation": "AcOH → C₂H₃O₂* + H*, by C–H scission", "doubts": ["Some of these results are doubtful; see the notes after them."], "notes_on_the_results": {"doubts": ["Its reaction energy is that of a lower form of the product, to which no way was calculated."]}}], "notes_on_the_results": {"doubts": ["The bound molecule has a bond far longer than in the gas (C–O, by 21%), so it's only loosely called whole."]}}, "Si₃N₄": {"cell": "1.16 nm², 105 atoms before the gas, 1×1 k-points and 540 eV", "whole_molecule": {"held_by": "1 hydrogen bond between its H and the face's N and 2 hydrogen bonds between its O and the face's H", "shortest_distances_Å": {"its H to the face's N": 1.56, "its O to the face's H": 1.89}, "its_most_stretched_bond": "O–H, by 8%", "bader_charge_of_the_bound_molecule_e": -0.1, "binding_energy_eV": {"r²SCAN+rVV10": -1.02, "rev-vdW-DF2": -0.93, "optB88-vdW": -1.04, "HSE06-D3(BJ)": -1.05, "ωB97M-V": -0.95, "spread": "0.12 eV (12%)"}, "vibrations": "calculated", "desorption": {"log10_prefactor_per_second_at_250_C": 18.2, "log10_rate_constant_per_second": {"r²SCAN+rVV10": [6.9, 9.0, 10.5], "rev-vdW-DF2": [7.9, 9.9, 11.2], "optB88-vdW": [6.6, 8.9, 10.3], "HSE06-D3(BJ)": [6.5, 8.8, 10.3], "ωB97M-V": [7.8, 9.8, 11.1], "spread": [1.4, 1.1, 0.9]}}}, "fastest_reaction_by_r²SCAN+rVV10_at_250_C": {"equation": "NH₂* + AcOH → OAc* + NH₃", "doubts": ["Some of these results are doubtful; see the notes after them."], "sort": "condensation of its O–H with the face's N–H group", "lengths_at_its_top_Å": {"O–H, parting": 1.55, "H–N, forming": 1.07, "Si–O, forming": 2.17}, "reaction_energy_with_the_by_product_in_the_gas_eV": {"r²SCAN+rVV10": -0.68, "rev-vdW-DF2": -0.58, "optB88-vdW": -0.68, "HSE06-D3(BJ)": -0.63, "ωB97M-V": -0.69, "spread": "0.11 eV (16%)"}, "desorption_barrier_of_the_by_product_eV": {"r²SCAN+rVV10": 0.33, "rev-vdW-DF2": 0.28, "optB88-vdW": 0.34, "HSE06-D3(BJ)": 0.29, "ωB97M-V": 0.34, "spread": "0.06 eV (18%)"}, "vibrations": "calculated and estimated", "log10_prefactor_per_second_at_250_C": 13.3, "notes_on_the_results": {"doubts": ["Its top has no imaginary vibration among the atoms that were moved, so it's very flat, or needs more of the face to move."]}}, "other_reactions": [{"equation": "AcOH → OAc* + H*, by O–H scission, opening one of the face's Si–N bonds", "notes_on_the_results": {"doubts": ["At 250 °C its product mostly falls back."]}}]}}, "inhibitor_layers": {"W(110)": {"molecules_in_the_cell": 11, "molecules_per_nm2": 7.4, "height_Å": 4.7, "bonds_to_the_face": {"O–W": {"for_each_molecule": 1.9, "mean_Å": 2.08}}, "share_of_the_face_hidden_from_above": 0.98, "widest_opening_from_above_Å": 0.5, "widest_opening_with_one_missing_Å": 0.9, "energy_of_adding_the_first_eV": {"r²SCAN+rVV10": -2.27, "rev-vdW-DF2": -2.1, "optB88-vdW": -2.2, "spread": "0.17 eV (7%)"}, "loss_by_heat": {"equation": "C₂H₃O₂* → C₂H₃O* + O*", "doubts": ["An acid's layer on a metal may also decompose by C–H scission, which wasn't searched, and so may go far sooner than this.", "Some of these results are doubtful; see the notes after them."], "reaction_energy_eV": {"r²SCAN+rVV10": 2.0, "rev-vdW-DF2": 1.94, "optB88-vdW": 1.96, "spread": "0.06 eV (3%)"}, "vibrations": "calculated and estimated", "log10_rate_of_crossing_its_top_per_molecule_per_second": {"r²SCAN+rVV10": [-12.4, -7.5, -4.1], "rev-vdW-DF2": [-11.5, -6.8, -3.5], "optB88-vdW": [-12.0, -7.2, -3.9], "spread": [0.9, 0.7, 0.6]}, "notes_on_the_results": {"doubts": ["By r²SCAN+rVV10 at 250 °C its product mostly falls back, so its rate of crossing is an upper limit on its decomposing by this path.", "In C₂H₃O₂* → C₂H₃O* + O* nothing was followed to the gas. Its products lie where the path ended, which may be far above their lowest places. So the molecule may decompose nearly as fast as it crosses that top.", "The layer is crowded, in that its weakest molecule gains 1.5 eV less than a lone one in r²SCAN+rVV10. Any one molecule's loss can relieve that, so a fast loss may only thin the layer."]}}, "loss_by_H₂O": {"equation": "C₂H₃O₂* + H₂O → AcOH + OH*", "doubts": ["Some of these results are doubtful; see the notes after them."], "reaction_energy_with_the_by_product_in_the_gas_eV": {"r²SCAN+rVV10": 1.15, "optB88-vdW": 1.14}, "the_same_with_the_product_settled_to_a_lower_form_which_the_rates_do_not_use_eV": {"r²SCAN+rVV10": 0.74, "rev-vdW-DF2": 0.55, "optB88-vdW": 0.64, "spread": "0.19 eV (26%)"}, "vibrations": "calculated", "log10_rate_per_molecule_per_second": {"r²SCAN+rVV10": [-23.5, -18.8, -15.6], "rev-vdW-DF2": [-25.2, -20.2, -16.8], "optB88-vdW": [-25.2, -20.1, -16.7], "spread": [1.7, 1.4, 1.2]}, "notes_on_the_results": {"doubts": ["Its saddle is DFT's version of a proposed path's top, and wasn't joined to the reactants and the product, so a higher one may lie on the way.", "The layer is crowded, in that its weakest molecule gains 1.5 eV less than a lone one in r²SCAN+rVV10. Any one molecule's loss can relieve that, so a fast loss may only thin the layer."]}}}, "Si₃N₄": {"form": "a layer of C₂H₃O₂ from AcOH, held by O–Si bonds, in place of some of the face's NH₂ (AcOH + NH₂* → C₂H₃O₂* + NH₃)", "molecules_in_the_cell": 5, "molecules_per_nm2": 4.3, "height_Å": 2.9, "bonds_to_the_face": {"O–Si": {"for_each_molecule": 1.0, "mean_Å": 1.67}}, "hydrogen_bonds": {"the face's N–H to its O": {"for_each_molecule": 0.6, "mean_Å": 2.16}}, "share_of_the_face_hidden_from_above": 0.73, "widest_opening_from_above_Å": 3.4, "widest_opening_with_one_missing_Å": 3.4, "face's_protons_left_in_the_cell": {"N–H": 5}, "energy_of_adding_the_first_eV": {"r²SCAN+rVV10": -0.74, "rev-vdW-DF2": -0.68, "optB88-vdW": -0.79, "HSE06-D3(BJ)": -0.7, "ωB97M-V": -0.77, "spread": "0.11 eV (15%)"}, "loss_by_heat": {"equation": "C₂H₃O₂* + H* → AcOH", "doubts": ["Some of these results are doubtful; see the notes after them."], "note": "In r²SCAN+rVV10 its top is crossed far faster than this, and the rate is set by the escape of what leaves.", "reaction_energy_with_the_by_product_adsorbed_eV": {"r²SCAN+rVV10": 1.95, "rev-vdW-DF2": 1.85, "optB88-vdW": 1.94, "HSE06-D3(BJ)": 1.97, "ωB97M-V": 2.05, "spread": "0.20 eV (10%)"}, "reaction_energy_with_the_by_product_in_the_gas_eV": {"r²SCAN+rVV10": 4.13, "rev-vdW-DF2": 3.84, "optB88-vdW": 4.05, "HSE06-D3(BJ)": 4.16, "ωB97M-V": 4.24, "spread": "0.40 eV (10%)"}, "vibrations": "calculated", "log10_rate_per_molecule_per_second": {"r²SCAN+rVV10": [-30.1, -20.9, -14.6], "rev-vdW-DF2": [-26.7, -18.1, -12.3], "optB88-vdW": [-29.2, -20.1, -14.0], "HSE06-D3(BJ)": [-30.4, -21.1, -14.9], "ωB97M-V": [-31.4, -21.9, -15.5], "spread": [4.7, 3.8, 3.2]}, "notes_on_the_results": {"doubts": ["One of its bonds parts where no saddle was located, so its saddle is that of another stage.", "Its saddle is very loose, or another motion's.", "The layer is crowded, in that its weakest molecule gains 0.3 eV less than a lone one in r²SCAN+rVV10. Any one molecule's loss can relieve that, so a fast loss may only thin the layer."]}}, "loss_by_H₂O": {"equation": "C₂H₃O₂* + H₂O → AcOH + OH*", "doubts": ["Some of these results are doubtful; see the notes after them."], "reaction_energy_with_the_by_product_in_the_gas_eV": {"r²SCAN+rVV10": -0.06, "rev-vdW-DF2": -0.08, "optB88-vdW": 0.02, "HSE06-D3(BJ)": -0.05, "ωB97M-V": 0.03, "spread": "0.11 eV"}, "vibrations": "calculated", "log10_rate_per_molecule_per_second": {"r²SCAN+rVV10": [-3.3, -2.5, -2.0], "rev-vdW-DF2": [-3.9, -3.0, -2.4], "optB88-vdW": [-3.5, -2.7, -2.1], "HSE06-D3(BJ)": [-5.0, -3.9, -3.1], "ωB97M-V": [-4.0, -3.1, -2.5], "spread": [1.7, 1.4, 1.1]}, "notes_on_the_results": {"doubts": ["One of its bonds parts where no saddle was located, so its saddle is that of another stage.", "The layer is crowded, in that its weakest molecule gains 0.3 eV less than a lone one in r²SCAN+rVV10. Any one molecule's loss can relieve that, so a fast loss may only thin the layer."]}}}}, "precursor_on_a_full_layer": {"W(110)": {"cell": "1.48 nm², with 161 atoms in the slab and its layer, 2×2 k-points and a cutoff of 540 eV", "whole_molecule": {"held_by": "bonding of its Hf to an inhibitor's O", "shortest_distances_Å": {"its Hf to an inhibitor's O": 2.2}, "height_of_its_Hf_above_the_undisturbed_layer's_highest_heavy_atom_Å": 2.5, "bader_charge_of_the_bound_molecule_e": -0.09, "binding_energy_eV": {"r²SCAN+rVV10": -1.03, "rev-vdW-DF2": -0.8, "optB88-vdW": -1.0, "spread": "0.23 eV (22%)"}, "vibrations": "estimated", "desorption": {"log10_prefactor_per_second_at_250_C": 18.3, "log10_rate_constant_per_second": {"r²SCAN+rVV10": [6.8, 9.0, 10.5], "rev-vdW-DF2": [9.5, 11.2, 12.3], "optB88-vdW": [7.1, 9.3, 10.7], "spread": [2.7, 2.2, 1.8]}}}, "other_reactions": [{"equation": "[C₂H₃O₂]* + HfCl₄ → Cl* + [C₂H₃O₂]HfCl₃*, where the inhibitor's group is in square brackets", "doubts": ["Some of these results are doubtful; see the notes after them."], "r²SCAN+rVV10": {"reaction_energy_eV": -1.03}, "notes_on_the_results": {"doubts": ["Its saddle wasn't followed down to the reactants and the products.", "Its product's acid group has another O that could also bond to the Hf. That chelate wasn't searched for, and may be lower."]}}]}, "Si₃N₄": {"cell": "1.16 nm², with 125 atoms in the slab and its layer, 1×1 k-points and a cutoff of 540 eV", "whole_molecule": {"held_by": "bonding of its Hf to an inhibitor's O and hydrogen bonding of its Cl to the face's H", "shortest_distances_Å": {"its Cl to the face's H": 2.47, "its Hf to an inhibitor's O": 2.2}, "height_of_its_Hf_above_the_undisturbed_layer's_highest_heavy_atom_Å": 0.5, "bader_charge_of_the_bound_molecule_e": -0.09, "binding_energy_eV": {"r²SCAN+rVV10": -1.8, "rev-vdW-DF2": -1.51, "optB88-vdW": -1.75, "HSE06-D3(BJ)": -1.82, "ωB97M-V": -1.95, "spread": "0.44 eV (24%)"}, "vibrations": "estimated", "desorption": {"log10_prefactor_per_second_at_250_C": 18.0, "log10_rate_constant_per_second": {"r²SCAN+rVV10": [-3.9, 0.3, 3.1], "rev-vdW-DF2": [-0.3, 3.2, 5.5], "optB88-vdW": [-3.2, 0.9, 3.6], "HSE06-D3(BJ)": [-4.0, 0.2, 3.0], "ωB97M-V": [-5.6, -1.1, 2.0], "spread": [5.3, 4.3, 3.5]}}}, "fastest_reaction_by_r²SCAN+rVV10_at_250_C": {"equation": "N–H* + HfCl₄ → N–HfCl₃* + HCl", "sort": "exchange of its Cl with the face's N–H", "lengths_at_its_top_Å": {"N–H, parting": 1.44, "Hf–Cl, parting": 3.83, "Hf–N, forming": 2.13}, "reaction_energy_with_the_by_product_in_the_gas_eV": {"r²SCAN+rVV10": 0.38, "rev-vdW-DF2": 0.52, "optB88-vdW": 0.34, "HSE06-D3(BJ)": 0.27, "ωB97M-V": 0.18, "spread": "0.34 eV (89%)"}, "desorption_barrier_of_the_by_product_eV": "The products lie under 0.1 eV higher apart than where the path ended, which may be a strained state.", "vibrations": "calculated and from the clean face and estimated", "log10_prefactor_per_second_at_250_C": 13.1}, "other_reactions": [{"equation": "[C₂H₃O₂]* + HfCl₄ → Cl* + [C₂H₃O₂]HfCl₃, where the inhibitor's group is in square brackets", "r²SCAN+rVV10": {"reaction_energy_with_the_by_product_in_the_gas_eV": 0.19}}]}}, "precursor_on_a_layer_with_one_molecule_missing": {"W(110)": {"cell": "1.48 nm², with 154 atoms in the slab and its layer, 2×2 k-points and a cutoff of 540 eV", "whole_molecule": {"held_by": "no bond or hydrogen bond, going by distances", "shortest_distances_Å": {"its Hf to an inhibitor's C": 3.82}, "height_of_its_Hf_above_the_undisturbed_layer's_highest_heavy_atom_Å": 3.8, "bader_charge_of_the_bound_molecule_e": -0.11, "binding_energy_eV": {"r²SCAN+rVV10": -0.37, "rev-vdW-DF2": -0.32, "optB88-vdW": -0.47, "spread": "0.15 eV (41%)"}, "vibrations": "estimated", "desorption": {"log10_rate_constant_per_second": {"r²SCAN+rVV10": ["at once", "at once", "at once"], "rev-vdW-DF2": ["at once", "at once", "at once"], "optB88-vdW": [12.2, 13.0, "at once"]}}}, "fastest_reaction_by_r²SCAN+rVV10_at_250_C": {"equation": "[C₂H₃O₂]* + HfCl₄ → Cl* + [C₂H₃O₂]HfCl₃*, where the inhibitor's group is in square brackets", "doubts": ["Some of these results are doubtful; see the notes after them."], "sort": "an attack at the O that anchors the inhibitor, with a ligand going to the face's W", "lengths_at_its_top_Å": {"Hf–Cl, parting": 2.67, "Hf–O, forming": 2.19}, "reaction_energy_eV": {"r²SCAN+rVV10": 0.35, "rev-vdW-DF2": 0.77, "optB88-vdW": 0.52, "spread": "0.42 eV (120%)"}, "vibrations": "estimated", "log10_prefactor_per_second_at_250_C": 11.3, "notes_on_the_results": {"doubts": ["By r²SCAN+rVV10 at 250 °C its product mostly falls back, so its rate rests on the assumed further step, and would be higher if that is quicker."]}}, "other_reactions": [{"equation": "HfCl₄ → HfCl₃* + Cl*", "doubts": ["Some of these results are doubtful; see the notes after them."], "r²SCAN+rVV10": {"reaction_energy_eV": 0.37}, "notes_on_the_results": {"doubts": ["At 250 °C its product mostly falls back.", "The search moved inhibitors by up to 2.4 Å across the face, and the energies include that. No barrier to those moves was calculated, so the layer may block more than this shows."]}}], "notes_on_the_results": {"doubts": ["The precursor binds less strongly here than on the full layer. That layer's pose was tried here too, less the missing molecule, and did worse than there."]}}, "Si₃N₄": {"cell": "1.16 nm², with 121 atoms in the slab and its layer, 1×1 k-points and a cutoff of 540 eV", "whole_molecule": {"held_by": "bonding of its Hf to an inhibitor's O, bonding of its Hf to the face's N and hydrogen bonding of its Cl to the face's H", "shortest_distances_Å": {"its Cl to the face's H": 2.25, "its Hf to the face's N": 2.35, "its Hf to an inhibitor's O": 2.14}, "height_of_its_Hf_above_the_undisturbed_layer's_highest_heavy_atom_Å": -0.6, "bader_charge_of_the_bound_molecule_e": -0.13, "binding_energy_eV": {"r²SCAN+rVV10": -2.12, "rev-vdW-DF2": -1.77, "optB88-vdW": -2.05, "HSE06-D3(BJ)": -2.22, "ωB97M-V": -2.32, "spread": "0.55 eV (26%)"}, "vibrations": "estimated", "desorption": {"log10_prefactor_per_second_at_250_C": 17.1, "log10_rate_constant_per_second": {"r²SCAN+rVV10": [-7.9, -3.1, 0.1], "rev-vdW-DF2": [-3.8, 0.2, 2.9], "optB88-vdW": [-7.1, -2.5, 0.7], "HSE06-D3(BJ)": [-9.1, -4.1, -0.7], "ωB97M-V": [-10.2, -5.0, -1.5], "spread": [6.4, 5.2, 4.4]}}}, "fastest_reaction_by_r²SCAN+rVV10_at_250_C": {"equation": "N–H* + HfCl₄ → N–HfCl₃* + HCl", "sort": "exchange of its Cl with the face's N–H", "lengths_at_its_top_Å": {"N–H, parting": 1.95, "Hf–Cl, parting": 2.93, "Hf–N, forming": 2.07}, "reaction_energy_with_the_by_product_in_the_gas_eV": {"r²SCAN+rVV10": -0.6, "rev-vdW-DF2": -0.4, "optB88-vdW": -0.61, "HSE06-D3(BJ)": -0.74, "ωB97M-V": -0.75, "spread": "0.35 eV (58%)"}, "vibrations": "calculated and from the clean face and estimated", "log10_prefactor_per_second_at_250_C": 13.1}, "other_reactions": [{"equation": "[C₂H₃O₂]* + HfCl₄ → Cl* + [C₂H₃O₂]HfCl₃, where the inhibitor's group is in square brackets", "r²SCAN+rVV10": {"reaction_energy_with_the_by_product_in_the_gas_eV": 0.02}}]}}, "comparison": {"about": "These are calculated steps on ideal slabs, and no forecast of whether or where a film grows, even where the methods agree. A rule that we built on such steps called 22 of 50 published cases of selective deposition rightly (44%), where always saying “no selectivity” gets 25. What follows comes from the same states as the rates above. The precursor's uptake is how often an empty site gains it for at least a second. Where the bound molecule stays that long, every collision is assumed to count, less any that a calculated saddle before that state turns back. Otherwise it's the collisions times the chance of its likeliest reaction that leaves its central atom there. It has a range where a product can fall back or carry that atom off, or where the whole molecule, if it ignored its neighbours, would fill most sites but leaves within a second, as the further step that uses that state up takes a second or no time. Where r²SCAN+rVV10 has a by-product leave within that second, its calculated exit is the further step, and gives no range. By our own criterion the inhibitor stays where a lone molecule takes the layer's form within 100 s at 100 Pa, and then can't return to the gas within a second. A form that loses an H to a metal, or an acidic one to a bare metallic nitride's N or a metal's adsorbed O (whose hop to the metal is assumed), stays instead unless it's over 0.2 eV uphill in free energy, with that H adsorbed or gone as H₂ at 0.1 Pa, and always where we lack the H's energy. The layer is then taken to be complete, unless heat removes one of its molecules, or takes one over the top of a scission on a metal (other than a β hydrogen's), within a second, which may only thin it, and the precursor then has no rate. Nor has it where a form that wouldn't last crosses such a top, or loses one of two fragments other than H, sooner than it returns to the gas. Otherwise, where no form stays the surface is taken to be clean, though a few molecules may still break there, and where only another form does, whose layer wasn't calculated, the precursor has no rate. A layer is full by our own cut-off on what a further molecule gains, and a missing molecule's site is as it was before the inhibitor came. Further bonds, cross-links and reactions of a molecule's leftover ligands are left out, and only a few sorts of loss were searched. A form that has given off a by-product is assumed not to return, though on a hydroxylated oxide it might, by taking a neighbouring OH's proton.", "the_inhibitor's_fate": {"W(110)": {"note": "These leave out a possible way of decomposing, which wasn't searched.", "r²SCAN+rVV10": ["stays", "stays", "stays"], "rev-vdW-DF2": ["stays", "stays", "stays but may not fill its layer"], "optB88-vdW": ["stays", "stays", "stays"]}, "Si₃N₄": {"r²SCAN+rVV10": ["stays", "stays", "stays"], "rev-vdW-DF2": ["stays", "stays", "stays"], "optB88-vdW": ["stays", "stays", "stays"], "HSE06-D3(BJ)": ["stays", "stays", "stays"], "ωB97M-V": ["stays", "stays", "stays"]}}, "log10_of_the_precursor's_uptake_on_W(110)_over_that_on_Si₃N₄": {"without the inhibitor": {"r²SCAN+rVV10": [0.0, 0.0, 0.0], "rev-vdW-DF2": [0.0, 0.0, 0.0], "optB88-vdW": [0.0, 0.0, 0.0], "spread": [0.0, 0.0, 0.0]}}, "at_250_C": {"the inhibitor": "By r²SCAN+rVV10, on W(110) the inhibitor stays, and on Si₃N₄ it stays. On W(110) the layer may decompose far sooner than calculated, by a scission that wasn't searched. On Si₃N₄ H₂O removes a better-held molecule of the layer in very roughly 10^3 s (C₂H₃O₂* + H₂O → AcOH + OH*, -0.1 eV), which may only thin it, as it's crowded. What that leaves can differ from the calculated gap.", "without the inhibitor": "By r²SCAN+rVV10, on W(110) the precursor binds by 3.1 eV and stays, and is assumed to be taken up at every collision, which is an upper limit, as any barrier on its way in is left out. On Si₃N₄ the precursor binds by 2.1 eV and stays, and is assumed to be taken up at every collision, which is an upper limit, as any barrier on its way in is left out. Its calculated uptake is within tenfold on the two by all 3 methods. It's over 1 s⁻¹ on both by all 3 methods."}}}